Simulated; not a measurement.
{"formula": "LaYCu2Bi4", "space_group": "P4mm", "property": "optical response and colour of a metal", "method": {"name": "r²SCAN+rVV10", "program": "dft", "known_error": "In our tests on 21 metals, its reflectance near 633 nm missed the measured one by 4 percentage points in the median, but by 19 to 28 in copper, TiN and AuAl₂, and in an earlier test by 38 in VN."}, "notes": ["The spectrum is that of independent particles, without local fields or spin–orbit coupling. The free electrons' damping isn't calculated, but taken as 0.1 eV. The transitions between bands are smeared by 0.1 eV, and their lifetimes, which would smooth peaks and dips, are left out.", "A reflectance is a flat surface's at normal incidence, and the colour is that of its mirror reflection in daylight. They and ε are means over polarisations. The film is free-standing and has that mean ε, and the sunlight is AM1.5G. The sphere is far smaller than the wavelength, and a value for a range is a mean over photon energy.", "r²SCAN+rVV10 puts the filled d bands of Cu too high, so any transitions from them begin too low, in a true metal by some tenths of an eV. r²SCAN+rVV10 misplaces the f levels of La, so the transitions from or to them are unreliable.", "The lowest plasmon is taken as the first energy at which ε₁ rises through zero with an ε₂ under 2, or under 5 if that zero is sharp. The strongest peak of energy loss can lie far higher. Over 8 eV ε₁ often grazes zero, so the plasmon can be many eV wide, and another zero could have counted. Its energy hasn't been tested against measurement."], "values": {"unscreened_plasma_energy_of_free_electrons_eV": 4.96, "least_unscreened_plasma_energy_over_polarisations_eV": 2.48, "polarisation_of_plasmon_and_onset": "across c", "lowest_plasmon_eV": 13.6, "interband_onset_eV": null, "reflectance_percent": {"450 nm": 55, "550 nm": 52, "633 nm": 52, "650 nm": 52}, "permittivity_at_633_nm": {"ε1": 5.7, "ε2": 20}, "interband_ε2": {"0.5 eV": 47, "0.75 eV": 21, "1 eV": 15, "1.25 eV": 14, "1.5 eV": 17, "2 eV": 20, "3 eV": 17, "5 eV": 8.0}, "colour_CIELAB": {"L*": 77, "a*": 0, "b*": -2, "C*": 2}, "sunlight_absorbed_by_an_opaque_piece_percent": 43, "daylight_through_a_10_nm_film_percent": 21, "width_of_hyperbolic_range_eV": 0.0, "absorption_of_a_small_sphere_in_water_um2_per_um3": {"400 to 700 nm": 13, "700 to 1350 nm": 5.9}, "mean_interband_ε2_from_800_to_2500_nm": 20}, "structure": {"cell": {"a": 4.52, "c": 9.919}, "sites": [["La", "1a", 0, 0, 0], ["Y", "1b", 0.5, 0.5, 0.4764], ["Cu", "2c", 0.5, 0, 0.2489], ["Bi", "1a", 0, 0, 0.4032], ["Bi", "1b", 0.5, 0.5, 0.0919], ["Bi", "2c", 0.5, 0, 0.7319]], "relaxed_in": "r²SCAN+rVV10", "starting_structure": "a calculated one from the Open Quantum Materials Database"}, "ground_state": {"method": "r²SCAN+rVV10", "program": "dft", "energy_above_hull_meV_per_atom": 48, "magnetic_order": "none"}, "notes_on_the_results": {"notes": ["The free electrons' plasma energy is 4.96 eV (5.8 across c and 2.5 along c). The plasmon is given for light polarised across c, where the crystal conducts best. That polarisation's ε₁ first rises through zero at 2.08 eV, but with an ε₂ of 18 that is too damped to count as a plasmon. The lowest zero that is sharp, or has little loss, is the plasmon at 13.60 eV.", "Up to 8 eV, the mean ε₂ of the transitions between bands has a local peak of 21 at 2.4 eV. For light polarised across c, the ε₂ of the transitions between bands is already over 1 at 0.3 eV, the lowest energy that is looked at, so no onset is given. A clear window, in which it stays under 1 just above the plasmon, is looked for only where the plasmon lies under 5 eV.", "At 633 nm, depending on the polarisation, it reflects 53% across c and 50% along c, a contrast of 2 points by the unrounded values.", "The absorption of a small sphere of it in water has no strong, clear peak between 0.5 and 5 eV, but rises to 64 μm² per μm³ by 5 eV. The sphere's plasmon needs ε₁ near −3.5 and a small ε₂.", "From 0.51 eV to 2.07 eV, ε₁ is negative for one polarisation and positive for another, and that is the widest of several such stretches. But to count as hyperbolic it has to be larger in size than ε₂ in both, and no such range is 0.05 eV wide. Within that stretch it comes nearest at 1.19 eV, where ε is −13 + 15i across c and 12 + 15i along c."]}, "run_times": {"this_property": ["r²SCAN+rVV10 single point with independent-particle optics (8 atoms, 294 k-points, 147-point k-mesh for the optics, 136 bands, k·p interpolation between the k-points): 83 s on 4 vCPUs (AMD EPYC)."]}}